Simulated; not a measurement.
{"material": "amorphous As₄₈Si₈Se₂₆Te₁₈", "family": "selector and phase-change alloys", "design": {"base": "As", "second": "Se", "second_percent": 26, "third": "Te", "third_percent": 18, "fourth": "Si", "fourth_percent": 8}, "nominal_atomic_percent": {"As": 48.0, "Se": 26.0, "Si": 8.0, "Te": 18.0}, "method": "One cell of this glass, which learned potentials quenched from the melt and DFT then relaxed. One cell's values scatter about the glass's. The melts were cooled under a load, which was chosen to bring six trial glasses near their measured densities. So fast a quench leaves more disorder than a real glass has, and the composition may really crystallise or unmix. VASP then calculated the cells in r²SCAN+rVV10 at one k-point, without spin. A cell counts as relaxed if no force is over 0.15 eV/Å. A learned potential proposes how the ions follow a strain or a field, and directions in which it slides are pinned. That can leave one cell's modulus a fifth too high. The moduli are Voigt's averages, an upper bound. Neighbours are counted within 0.4 Å of the sum of their covalent radii but not across four-membered rings, and their means are over the atoms. The mean bond length averages each kind of bond's median. The formation energy is from the elements' crystals and molecules, whose runs had their own cutoff and k-meshes, with no correction. The electrons' responses are plain r²SCAN's. The spectrum is of independent electrons on a finer mesh, with the empty bands raised by HSE06's shift. Tauc's line is fitted where α is 100,000 to 400,000 per cm. The index is at 1550 nm, from that spectrum alone. The index leaves out the defects' absorption, below the Tauc gap or under 0.25 eV in r²SCAN. A nearly gapless cell's index can be a fifth from the others'.", "check_against_measurements": {"summary": "Against measurements on chalcogenide films and glasses, this method's mean error, and its root-mean-square error in a change, were: density 3% low and 4% (32 cases, and 1 with no value); Young's modulus 14% low and 20% (32 cases); index 7% high and 11% (18 cases); dielectric constant κ 4% high and 24% (8 cases, and 2 with no value); Tauc gap 22% low and 29% (27 cases). Over amorphous materials of all sorts, they were 1% high and 2% for 50 bond lengths, and 1% high and 13% for 53 coordination numbers. Between like materials the Tauc gap did no better than predicting no change. There were too few cases to judge dielectric constant κ. No formation energy or thermal conductivity was compared.", "properties": {"density": {"bar": "met", "least_change_taken_as_resolved": "10%"}, "Young's modulus": {"bar": "missed, with an error in a change of 20%, against a bar of 13% and 44% for predicting no change", "least_change_taken_as_resolved": "22%"}, "refractive index": {"bar": "missed, with an error in a change of 11%, against a bar of 3.5% and 22% for predicting no change", "least_change_taken_as_resolved": "13%"}, "mean bond length": {"bar": "missed, with an error in a change of 2.7% among films, against a bar of 2% and 22% for predicting no change", "least_change_taken_as_resolved": "4%"}, "mean coordination number": {"bar": "missed, with an error in a change of 13% (15% among films), against a bar of 10% and 69% for predicting no change", "least_change_taken_as_resolved": "17%"}}, "failed": {"Tauc gap, between like materials": "an error in a change of 29%, against a bar of 9% and 24% for predicting no change"}}, "atoms_in_the_cell": {"As": 48, "Se": 26, "Si": 8, "Te": 18}, "density_g_per_cm3": 4.501, "youngs_modulus_gpa": 15.028, "mean_coordination": 2.64, "mean_bond_length_angstrom": 2.481, "formation_energy_ev_per_atom": -0.007, "static_dielectric_constant": 12.427, "refractive_index": 3.206, "tauc_gap_ev": 1.125, "bulk_modulus_gpa": 13.894, "shear_modulus_gpa": 5.694, "electronic_dielectric_constant": 9.52, "hse06_gap_between_levels_at_gamma_ev": 0.73, "failures": [], "structure_from_the_learned_potential": {"cubic_cell_side_angstrom": 14.383, "positions_angstrom": {"As": [[5.972, 10.523, 12.439], [8.94, 11.95, 3.627], [9.981, 13.801, 14.36], [2.078, 3.087, 8.911], [5.299, 7.209, 4.838], [1.809, 9.927, 10.672], [14.186, 4.167, 8.862], [14.183, 6.05, 10.551], [10.15, 11.371, 7.278], [7.419, 13.767, 10.561], [5.89, 10.277, 1.487], [1.666, 12.149, 11.822], [6.183, 7.014, 9.792], [1.758, 3.425, 1.437], [6.063, 3.975, 12.204], [13.109, 4.427, 1.89], [1.508, 0.338, 2.474], [13.035, 6.644, 6.444], [8.977, 14.126, 4.845], [12.189, 7.183, 9.604], [2.338, 13.632, 4.996], [10.951, 6.063, 13.404], [5.009, 2.769, 5.896], [4.498, 11.547, 14.195], [5.949, 7.263, 13.493], [14.273, 13.31, 5.58], [9.812, 13.238, 10.67], [13.332, 2.964, 3.909], [8.761, 13.417, 7.237], [0.731, 7.47, 0.899], [13.539, 11.991, 11.45], [4.846, 6.066, 11.619], [4.577, 13.305, 6.237], [11.38, 0.162, 5.169], [2.86, 8.43, 1.751], [14.108, 9.541, 1.734], [7.261, 5.213, 14.013], [12.219, 0.943, 2.978], [13.873, 13.51, 3.117], [6.727, 11.923, 9.018], [8.991, 5.106, 12.223], [1.385, 2.472, 3.71], [8.868, 10.264, 5.468], [5.473, 5.054, 8.392], [10.859, 5.458, 2.12], [9.309, 11.781, 13.047], [6.667, 1.573, 7.233], [7.083, 12.693, 12.713]], "Se": [[13.851, 9.621, 11.212], [6.752, 4.044, 4.853], [10.813, 2.188, 6.237], [13.393, 8.486, 7.986], [0.587, 5.246, 6.899], [10.697, 8.797, 4.768], [5.372, 9.169, 6.228], [2.687, 8.526, 12.434], [2.559, 10.859, 7.559], [8.534, 6.833, 10.615], [10.312, 5.055, 4.444], [3.715, 1.183, 11.946], [4.775, 0.32, 8.17], [11.48, 5.584, 7.939], [8.435, 6.814, 6.932], [4.958, 10.884, 10.289], [0.855, 11.122, 0.252], [2.434, 13.333, 9.894], [14.215, 1.182, 11.254], [10.478, 0.55, 12.289], [1.864, 8.182, 5.407], [13.793, 10.954, 5.558], [3.237, 7.284, 8.81], [2.696, 11.544, 3.856], [0.933, 1.311, 7.66], [13.332, 12.684, 9.117]], "Si": [[6.492, 5.791, 6.341], [0.457, 14.332, 9.433], [1.864, 2.282, 11.159], [1.608, 10.42, 5.525], [3.334, 8.71, 7.158], [4.09, 3.089, 13.196], [9.229, 7.047, 4.816], [2.777, 9.894, 14.262]], "Te": [[8.512, 1.992, 2.56], [0.443, 1.474, 0.317], [1.945, 4.345, 12.596], [10.135, 3.296, 0.731], [8.256, 9.951, 0.45], [0.019, 6.33, 3.156], [7.532, 0.28, 0.579], [4.281, 2.602, 1.27], [10.368, 0.719, 8.458], [11.052, 8.622, 12.86], [7.326, 7.486, 3.212], [4.28, 6.377, 0.945], [11.575, 9.413, 1.069], [12.521, 4.531, 11.909], [5.303, 0.657, 4.289], [7.433, 3.341, 8.934], [8.803, 10.246, 9.256], [6.305, 11.889, 3.539]]}}, "structure_relaxed_by_dft": {"cubic_cell_side_angstrom": 14.446, "positions_angstrom": {"As": [[6.024, 10.475, 12.419], [9.03, 12.085, 3.56], [9.803, 13.962, 14.379], [2.073, 3.172, 8.965], [5.35, 7.229, 4.853], [1.759, 10.054, 10.725], [14.212, 4.203, 8.884], [14.164, 6.024, 10.681], [10.18, 11.508, 7.271], [7.464, 13.708, 10.427], [5.946, 10.364, 1.481], [1.617, 12.29, 11.87], [6.124, 7.083, 9.846], [1.6, 3.378, 1.402], [6.029, 4.008, 12.312], [13.172, 4.468, 2.017], [1.594, 0.36, 2.561], [13.127, 6.793, 6.503], [9.043, 14.269, 4.804], [12.257, 7.272, 9.691], [2.362, 13.65, 5.026], [11.002, 5.929, 13.52], [4.913, 2.91, 5.848], [4.551, 11.535, 14.162], [6.013, 7.289, 13.545], [14.417, 13.305, 5.675], [9.933, 13.282, 10.512], [13.399, 2.948, 4.018], [8.593, 13.414, 7.108], [0.821, 7.481, 0.967], [13.555, 12.166, 11.439], [4.817, 6.128, 11.699], [4.597, 13.375, 6.24], [11.475, 14.19, 5.153], [2.976, 8.443, 1.755], [14.264, 9.547, 1.828], [7.259, 5.199, 14.133], [12.384, 0.886, 3.02], [14.05, 13.547, 3.209], [6.742, 11.819, 8.94], [8.964, 5.149, 12.318], [1.407, 2.528, 3.755], [8.911, 10.383, 5.436], [5.43, 5.126, 8.407], [10.902, 5.477, 2.227], [9.298, 11.812, 13.219], [6.579, 1.689, 7.153], [7.108, 12.715, 12.646]], "Se": [[13.857, 9.782, 11.313], [6.847, 4.043, 4.929], [11.61, 1.579, 6.659], [13.513, 8.585, 8.116], [0.581, 5.334, 6.937], [10.741, 8.869, 4.895], [5.474, 9.222, 6.203], [2.717, 8.596, 12.416], [2.683, 10.951, 7.564], [8.457, 7.013, 10.877], [10.406, 5.085, 4.569], [3.655, 1.239, 11.996], [4.804, 0.301, 8.179], [11.548, 5.723, 7.961], [8.471, 6.82, 7.035], [4.966, 10.927, 10.294], [0.918, 11.132, 0.31], [2.443, 13.458, 9.938], [14.233, 1.255, 11.229], [10.477, 0.481, 12.261], [1.953, 8.203, 5.482], [13.936, 10.956, 5.607], [3.347, 7.364, 8.853], [2.74, 11.587, 3.86], [1.029, 1.373, 7.66], [13.389, 12.848, 9.081]], "Si": [[6.54, 5.827, 6.372], [0.485, 0.036, 9.427], [1.817, 2.359, 11.204], [1.695, 10.448, 5.559], [3.454, 8.795, 7.178], [4.042, 3.129, 13.278], [9.297, 7.071, 4.933], [2.808, 9.885, 14.303]], "Te": [[8.425, 2.004, 2.382], [0.254, 1.318, 0.433], [1.904, 4.388, 12.701], [10.334, 3.249, 0.827], [8.302, 9.976, 0.402], [0.178, 6.306, 3.226], [7.342, 0.469, 0.303], [4.126, 2.572, 1.3], [9.899, 0.818, 8.489], [11.226, 8.497, 12.995], [7.424, 7.532, 3.28], [4.312, 6.371, 0.901], [11.759, 9.318, 1.126], [12.355, 4.457, 11.776], [5.271, 0.769, 4.317], [7.306, 3.35, 9.027], [8.873, 10.233, 9.227], [6.406, 12.103, 3.405]]}}, "run_times": ["melt and quench on a learned NEP in LAMMPS, and an anneal on PET-MAD-S 1.6, 6 runs (100 atoms): 1,048 to 1,496 s each on 4 vCPUs (AMD EPYC).", "r²SCAN+rVV10 relaxation in VASP, 6 runs (100 atoms): 528 to 1,091 s each on 16 vCPUs (AMD EPYC, Intel Xeon).", "r²SCAN response to a field in VASP, 4 runs (100 atoms): 1,435 to 3,596 s each on 16 vCPUs (AMD EPYC, Intel Xeon).", "r²SCAN+rVV10 force constants in VASP, 4 runs (100 atoms): 399 to 676 s each on 16 vCPUs (AMD EPYC, Intel Xeon).", "r²SCAN+rVV10 elastic constants in VASP, 6 runs (100 atoms): 645 to 1,472 s each on 16 vCPUs (AMD EPYC, Intel Xeon).", "HSE06 levels in VASP, 4 runs (100 atoms): 177 to 246 s each on 16 vCPUs (AMD EPYC).", "r²SCAN optical spectrum in VASP, 4 runs (100 atoms): 398 to 810 s each on 16 vCPUs (AMD EPYC, Intel Xeon)."]}